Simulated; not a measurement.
{"formula": "C16H12N2O5", "space_group": "P-1", "property": "band gap", "method": {"name": "HSE06, without phonons or spin–orbit coupling, but for the values that name the coupling", "program": "dft", "known_error": ""}, "notes": ["HSE06's band edges were sought on its k-mesh, at points where the ground state's bands lie at or near their edges, and where its own levels pointed to a narrower gap. So a place that symmetry doesn't fix is usually taken from those bands, and is only rough.", "Coordinates of k are in the reciprocal axes of the conventional cell."], "values": {"band_gap_eV": 2.17, "gap_type": "indirect, but nearly direct", "valence_top_at": "zone-boundary point k = (0, 0.5, 0)", "conduction_bottom_at": "Γ", "least_direct_gap_eV": 2.19, "least_direct_gap_at": "near k = (0.11, −0.47, 0.22)", "band_gap_with_spin_orbit_eV": 2.16}, "structure": {"cell": {"a": 6.97, "b": 7.568, "c": 13.054, "alpha": 96.34, "beta": 102.7, "gamma": 96.17}, "sites": [["C", "2i", 0.0194, 0.1225, 0.333], ["C", "2i", 0.0394, 0.7689, 0.0134], ["C", "2i", 0.0731, 0.9671, 0.3734], ["C", "2i", 0.0723, 0.672, 0.9239], ["C", "2i", 0.0792, 0.1563, 0.6157], ["C", "2i", 0.0897, 0.4236, 0.1496], ["C", "2i", 0.1487, 0.2273, 0.9671], ["C", "2i", 0.1776, 0.848, 0.6947], ["C", "2i", 0.2424, 0.3981, 0.5687], ["C", "2i", 0.2777, 0.1279, 0.641], ["C", "2i", 0.2813, 0.4225, 0.1332], ["C", "2i", 0.3088, 0.3248, 0.0413], ["C", "2i", 0.329, 0.9736, 0.6806], ["C", "2i", 0.4006, 0.277, 0.6075], ["C", "2i", 0.4193, 0.6244, 0.3103], ["C", "2i", 0.4582, 0.5217, 0.2132], ["H", "2i", 0.0659, 0.6382, 0.4616], ["H", "2i", 0.0629, 0.4991, 0.2194], ["H", "2i", 0.136, 0.2218, 0.3233], ["H", "2i", 0.1675, 0.152, 0.8952], ["H", "2i", 0.2203, 0.6705, 0.9116], ["H", "2i", 0.2276, 0.9491, 0.3993], ["H", "2i", 0.2145, 0.7255, 0.7252], ["H", "2i", 0.318, 0.7219, 0.2871], ["H", "2i", 0.3397, 0.5295, 0.3496], ["H", "2i", 0.4567, 0.3259, 0.028], ["H", "2i", 0.4616, 0.6945, 0.5066], ["H", "2i", 0.4825, 0.9492, 0.6998], ["O", "2i", 0.1822, 0.9794, 0.1593], ["O", "2i", 0.274, 0.5372, 0.53], ["O", "2i", 0.3776, 0.8349, 0.0839], ["O", "2i", 0.3738, 0.4852, 0.7985], ["O", "2i", 0.4643, 0.2066, 0.5168], ["N", "2i", 0.0641, 0.3195, 0.5748], ["N", "2i", 0.2121, 0.8686, 0.0909]], "relaxed_in": "r²SCAN+rVV10", "starting_structure": "a measured one from the Crystallography Open Database"}, "ground_state": {"method": "r²SCAN+rVV10", "program": "dft", "energy_above_hull_meV_per_atom": 318, "band_gap_eV": 1.4, "magnetic_order": "none"}, "notes_on_the_results": {"notes": ["The gap with spin–orbit coupling is HSE06's, less the 0.01 eV that the coupling takes from the gap in r²SCAN on this structure."]}, "run_times": {"this_property": ["HSE06 single point with band energies (70 atoms, 18 k-points, bands at 8 k-points): 23 s on 32 vCPUs (AMD EPYC).", "r²SCAN single point, 2 runs (70 atoms): 7 s (18 k-points) and 18 s (72 k-points) on 16 vCPUs (AMD EPYC).", "r²SCAN single point with band energies, 3 runs (70 atoms, 18 k-points): from 9 s (bands at 15 k-points) to 43 s (bands at 45 k-points) on 16 vCPUs, summing to 79 s.", "r²SCAN+SOC single point with band energies (70 atoms, 18 k-points, with a search for the band edges over many further k-points): 51 s on 16 vCPUs (Intel Xeon).", "Together these used 54 vCPU-minutes.", "Of these, the runs added for a study of the band edges with spin–orbit coupling (methods run: r²SCAN, r²SCAN+SOC) used 41 vCPU-minutes.", "A calculation may also rest on runs that weren't added for it."]}}